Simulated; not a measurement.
{"material": "amorphous C₄₃H₃₂Si₁₅B₁₀ at 2.327 g/cm³", "nominal_atomic_percent": {"B": 10.0, "C": 43.0, "H": 32.0, "Si": 15.0}, "how_its_cells_were_made": "Learned potentials (NEPs) cooled 6 melts of about 129 atoms (starting temperature 3900 to 4000 K) at 8.5 to 140 K/ps, at the stated density. Of several coolings of each, the amorphous one of lowest energy was annealed by the learned potential PET-MAD. The amorphous ones were 6 from the NEP fitted to PBEsol. VASP, in r²SCAN+rVV10 without spin, then relaxed each glass's atoms at 0 K. Springs hindered gas molecules from forming while it was hot. The density is an input. So fast a quench leaves far more dangling bonds than a real film has, and the composition may really crystallise or unmix.", "cell": "Number 1 of 6. One cell's values scatter about the glass's.", "atoms_in_the_cell": {"B": 13, "C": 55, "H": 41, "Si": 19}, "structure": {"method": "A learned potential's quench, last relaxed in r²SCAN+rVV10 by our DFT code.", "cubic_cell_side_angstrom": 9.94, "positions_angstrom": {"B": [[4.22, 9.01, 6.27], [3.59, 6.63, 4.45], [7.52, 5.9, 7.15], [3.02, 9.61, 5.04], [2.86, 5.92, 6.99], [6.59, 3.35, 3.58], [1.43, 0.17, 4.44], [8.26, 7.66, 8.73], [6.97, 1.96, 5.16], [2.67, 8.11, 6.05], [5.87, 1.02, 2.85], [5.49, 8.17, 4.93], [0.08, 9.87, 2.77]], "C": [[6.08, 4.72, 4.27], [2.63, 9.1, 8.72], [6.12, 2.07, 9.0], [4.07, 9.61, 8.72], [6.97, 7.15, 1.06], [2.03, 8.45, 7.48], [3.33, 3.45, 5.04], [4.74, 7.45, 3.8], [6.46, 0.66, 4.29], [1.6, 9.83, 7.82], [7.14, 6.64, 2.5], [2.82, 2.98, 1.75], [8.83, 8.72, 0.98], [1.66, 8.53, 4.88], [7.75, 3.8, 9.66], [9.92, 0.56, 4.22], [4.08, 4.08, 7.91], [5.52, 4.02, 7.23], [8.18, 5.56, 2.7], [9.05, 8.69, 2.48], [0.87, 3.42, 3.78], [6.55, 4.99, 7.79], [7.9, 3.03, 4.42], [3.46, 5.43, 8.38], [3.8, 2.89, 8.82], [2.75, 0.8, 4.16], [6.04, 2.56, 7.55], [4.86, 2.43, 9.78], [7.02, 8.72, 8.19], [4.56, 0.12, 7.33], [2.49, 5.88, 3.71], [4.5, 6.49, 8.97], [1.45, 5.47, 6.41], [7.11, 1.8, 6.75], [7.41, 2.32, 9.69], [9.58, 6.14, 2.23], [8.17, 6.23, 5.78], [2.6, 7.54, 1.64], [2.08, 4.28, 1.25], [8.34, 7.38, 0.36], [6.58, 4.69, 9.25], [5.85, 2.49, 2.62], [3.65, 6.77, 5.97], [0.97, 0.15, 1.55], [9.32, 6.21, 0.67], [9.8, 7.42, 2.99], [0.67, 2.04, 9.41], [4.9, 7.6, 6.26], [0.5, 6.11, 9.55], [4.75, 5.17, 1.68], [6.29, 9.47, 5.09], [0.15, 9.31, 0.4], [5.34, 0.1, 1.65], [8.65, 8.91, 7.93], [0.97, 3.23, 8.49]], "H": [[4.63, 8.0, 2.89], [2.02, 0.68, 7.2], [0.69, 8.39, 5.37], [9.87, 2.37, 0.22], [0.76, 4.92, 7.04], [5.63, 2.4, 5.23], [3.9, 7.31, 9.35], [4.71, 8.78, 9.01], [1.03, 7.06, 9.43], [0.94, 6.36, 6.07], [6.25, 0.04, 1.02], [7.69, 7.1, 5.31], [8.12, 8.84, 3.02], [3.05, 2.67, 5.76], [9.05, 2.02, 2.27], [7.33, 7.46, 3.19], [8.18, 1.76, 9.17], [9.44, 7.26, 4.0], [9.17, 9.93, 4.78], [7.37, 1.94, 0.77], [8.53, 3.97, 8.91], [6.11, 0.99, 8.87], [1.26, 7.71, 7.69], [6.49, 8.12, 1.13], [8.13, 1.98, 7.09], [6.73, 9.16, 9.15], [3.42, 3.83, 7.09], [8.27, 6.46, 8.11], [4.06, 1.03, 7.02], [3.56, 8.04, 1.75], [8.83, 8.8, 6.86], [0.0, 6.02, 8.58], [2.94, 3.11, 9.43], [5.12, 9.01, 1.89], [9.2, 6.52, 5.94], [5.72, 4.05, 9.39], [0.04, 3.57, 8.03], [3.43, 2.07, 8.2], [8.03, 9.46, 0.82], [1.58, 2.91, 7.64], [5.15, 2.07, 7.2]], "Si": [[7.88, 4.89, 4.49], [1.87, 4.59, 4.84], [5.79, 7.16, 7.73], [1.67, 7.5, 3.29], [1.82, 8.69, 0.49], [5.07, 3.86, 5.42], [6.41, 0.06, 6.88], [1.81, 4.76, 9.41], [5.58, 5.93, 3.11], [4.69, 3.28, 1.5], [5.71, 5.95, 0.33], [0.55, 4.42, 2.24], [0.06, 0.26, 8.76], [2.01, 1.49, 0.82], [2.6, 2.52, 3.57], [8.56, 4.54, 1.16], [4.16, 0.77, 0.34], [9.39, 2.25, 3.71], [3.01, 5.71, 1.93]]}}, "density": {"method": "It's an input.", "g_per_cm3": 2.33}, "pressure": {"method": "The static pressure at that density, in r²SCAN+rVV10 by our DFT code.", "known_error": "It was within 1.5 GPa of VASP's in 19 films. It depends on the quench, and isn't a prediction of a deposited film's stress.", "gpa": 8.6}, "thermal_conductivity": {"method": "Calculated by the harmonic theory of Allen and Feldman, in r²SCAN+rVV10 without spin, by our plane-wave PAW DFT code. That relaxed the cell's atoms again at its volume, to 0.003 eV/Å, and found its force constants by perturbation theory, at 500 eV and the k-point (¼, ¼, ¼). They were interpolated to 4×4×4 wavevectors, with the long-ranged forces of the Born charges. A mode's diffusivity sums its couplings to the others by the heat flux, and we gave that sum's delta function a Gaussian's standard deviation of 2.2 meV, which is four spacings of the lower half of the modes. The modes have Bose–Einstein statistics, and the structure is frozen at every temperature. Anharmonicity, the long free paths of sound waves, any electrons' heat and a film's interfaces are left out.", "known_error": "It failed its check, and can read far too low. For 17 films of silicon nitride, silicon and carbon at room temperature, it gave a median 0.7 of the measured value, and 0.4 to 1.0 for eight in ten. It told them apart no better than one constant does. Hydrogenated silicon came out at a third of the measured value, and a bulk diamond-like carbon at under a tenth. Three carbon films read 0.8 to 1.5 at room temperature, and 0.4 to 0.9 at 100 K.", "cautions": ["Some of these results are doubtful; see the notes after them."], "at_300_k_w_per_m_k": 1.03, "along_x_y_and_z_at_300_k_w_per_m_k": [0.927, 1.07, 1.1], "by_temperature_w_per_m_k": {"100 K": 0.388, "150 K": 0.618, "200 K": 0.796, "250 K": 0.931, "300 K": 1.03, "400 K": 1.17, "500 K": 1.25, "600 K": 1.31}, "notes_on_the_results": {"cautions": ["In this cell, halving or doubling the Gaussian changes the value at 100 K by 20%."]}}, "dielectric_response": {"method": "Perturbation theory in r²SCAN+rVV10 by our DFT code, on a shifted 2×2×2 mesh, with the ions' part from the harmonic modes at Γ. One soft mode can dominate that part in a cell.", "known_error": "These weren't checked against measurements, and defect levels in a quenched cell's gap can inflate them. In 16 cells the electronic constant was a median 7% above that of a method in VASP, and the static one 11%.", "electronic_dielectric_constant": 6.21, "static_dielectric_constant": 8.28, "mean_born_charges_e": {"B": 1.23, "C": -1.1, "H": -0.06, "Si": 2.46}}, "run_times": ["r²SCAN+rVV10 relaxation, perturbation theory with a field and Allen–Feldman sums in our DFT code (128 atoms): 705 s on 16 vCPUs (AMD EPYC)."]}